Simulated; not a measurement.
{"formula": "Na2Pb2InBr7", "space_group": "Imm2", "property": "electric field gradients and quadrupole couplings", "method": {"name": "r²SCAN+rVV10", "program": "dft", "known_error": "In our tests on 74 crystals, 83 quadrupole couplings of various elements lay typically 10% from the measured ones, and within 25% four times in five, though small ones can be far off."}, "notes": ["The gradients are for atoms at rest. Vzz is the tensor's principal value of largest size. A coupling is the size of eQVzz/h, for the isotope's tabulated quadrupole moment Q (Stone, IAEA, INDC(NDS)-0833, 2021). A site's number counts its element's sites in the structure's order.", "Spin–orbit coupling is left out, which can move the gradients at and beside Pb and In. In our tests it moved some heavy elements' by next to nothing, and Bi's in Bi₂Se₃ by over half.", "We haven't compared a gradient at Pb with measurement, so the known error doesn't cover it.", "The remaining notes are on the crystal's structure and ground state.", "Without spin–orbit coupling, the gap in r²SCAN+rVV10 of a halide of Tl or Pb is typically about 10% too narrow.", "With spin–orbit coupling a gap in r²SCAN+rVV10 is usually too narrow, so it needn't be nearer the real one than the gap without."], "caution": "Some of these results are doubtful; see the notes after them.", "values": {"sites": {"Na": {"Vzz_1e21_V_per_m2": -0.059, "asymmetry": 0.56, "isotope": "23Na", "quadrupole_coupling_size_MHz": 0.148, "highest_NQR_line_MHz": 0.078}, "Pb": {"Vzz_1e21_V_per_m2": -4.67, "asymmetry": 0.92}, "In": {"Vzz_1e21_V_per_m2": 0.82, "asymmetry": 0.44, "isotope": "115In", "quadrupole_coupling_size_MHz": 15.3, "highest_NQR_line_MHz": 2.51}, "Br1": {"Vzz_1e21_V_per_m2": 13.0, "asymmetry": 0.91, "Vzz_axis": "along b (towards a neighbouring Pb)", "isotope": "79Br", "quadrupole_coupling_size_MHz": 97.0, "highest_NQR_line_MHz": 54.8}, "Br2": {"Vzz_1e21_V_per_m2": 17.0, "asymmetry": 0.93, "Vzz_axis": "along a (towards a neighbouring Pb)", "isotope": "79Br", "quadrupole_coupling_size_MHz": 127, "highest_NQR_line_MHz": 72.0}, "Br3": {"Vzz_1e21_V_per_m2": 4.89, "asymmetry": 0.12, "Vzz_axis": "towards a neighbouring Pb", "isotope": "79Br", "quadrupole_coupling_size_MHz": 36.5, "highest_NQR_line_MHz": 18.3}, "Br4": {"Vzz_1e21_V_per_m2": 21.5, "asymmetry": 0.32, "Vzz_axis": "along c (towards a neighbouring Pb)", "isotope": "79Br", "quadrupole_coupling_size_MHz": 160, "highest_NQR_line_MHz": 81.4}}}, "structure": {"cell": {"a": 5.961, "b": 23.471, "c": 5.935}, "sites": [["Na", "4d", 0, 0.2479, 0], ["Pb", "4d", 0, 0.3751, 0.4898], ["In", "2a", 0, 0, 0.312], ["Br", "2b", 0, 0.5, 0.5661], ["Br", "4d", 0, 0.1167, 0.0061], ["Br", "4d", 0, 0.2475, 0.4999], ["Br", "4d", 0, 0.3732, 0.9922]], "relaxed_in": "r²SCAN+rVV10", "starting_structure": "a calculated one from the Alexandria database"}, "ground_state": {"method": "r²SCAN+rVV10", "program": "dft", "energy_above_hull_meV_per_atom": 73, "magnetic_order": "none"}, "notes_on_the_results": {"notes": ["By Löwdin's projections, Br1's p orbital along the axis of Vzz holds 1.69 electrons, and the two across it 1.85 each on average; Br2's p orbital along the axis of Vzz holds 1.68 electrons, and the two across it 1.89 each on average; Br4's p orbital along the axis of Vzz holds 1.66 electrons, and the two across it 1.92 each on average. These counts move charge from anions to cations, so they compare only between sites with like neighbours, and to about 0.03 electron. In our tests such counts followed large changes of a gradient, but not always those of about 10%.", "Where the asymmetry is near 1, Vzz's sign and axis say little."]}, "run_times": {"this_property": ["r²SCAN+rVV10 single point with electric field gradients (12 atoms, 100 k-points): 71 s on 4 vCPUs (Intel Xeon).", "r²SCAN+rVV10 single point (12 atoms, 100 k-points): 88 s on 4 vCPUs (Intel Xeon).", "Together these used 11 vCPU-minutes."]}}